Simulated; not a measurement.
{"formula": "LaAlO3", "space_group": "R-3c", "property": "a dopant's or impurity's charge states, levels and formation energy", "of": {"defect": "interstitial Fe"}, "series": ["Guests between the atoms in LaAlO3 (R-3c)", "Fe between the atoms in different crystals"], "results": {"r²SCAN": {"method": {"name": "r²SCAN supercell at one k-point, searched from several starting structures in PBEsol, corrected for its size, and set against HSE06's band edges, with the energies of the states that are stable or nearly so from a larger supercell of 200 atoms", "program": "VASP 6.6.1 for the supercells and the alignment of the band edges, and our DFT code for the host's permittivities, gap in HSE06 and competing phases, with our own scripts for the search, the relaxations and the size correction", "known_error": "As it's run here, against 10 measured levels of interstitials (all in Si or Ge), this method was 0.08 eV off on average, or 7% of the gap (18% at worst), where guessing mid-gap is 27% off. Any that it didn't find in the gap (2) count as at its edge. That passed our mark. The tests of the method as it's run here weren't blind: the calculation, and our rules for which values count, were refined after results on those cases had been seen, though nothing was fitted to them. Formation energies were checked only for 8 interstitial 3d metals in Si, and were 0.43 eV (16%) from measured ones on average, and mostly too low.", "formation_energies": "They are VASP's, all lowered by 0.17 eV, which is our DFT code's difference from it on single points at a charge of +2, each with its own elements. That is because VASP's PAW files here are lighter."}, "values": {"host_band_gap_in_HSE06_eV": 5.32, "stable_charges": [3, 2, 1, 0], "transition_levels": [{"charges": "+3/+2", "above_valence_band_eV": 1.75, "below_conduction_band_eV": 3.57}, {"charges": "+2/+1", "above_valence_band_eV": 2.85, "below_conduction_band_eV": 2.47}, {"charges": "+1/0", "above_valence_band_eV": 3.52, "below_conduction_band_eV": 1.79}], "formation_energy_with_fermi_level_at_valence_band_top_eV": {"+3": -2.15, "+2": -0.41, "+1": 2.44, "0": 5.96, "-2": 17.44}, "formation_energy_with_fermi_level_in_mid_gap_eV": 4.91, "growth_for_these_energies": {"favours_the_defect": "most", "chemical_potentials_from_elements_at_0_K_eV": {"Fe": 0.0}, "in_equilibrium_with": ["elemental Fe"]}, "unpaired_electrons": {"+3": 3, "+2": 2, "+1": 1, "0": 0}, "capture_of_a_carrier": {"charge_before": 1, "captures": "hole", "zero_phonon_line_eV": 2.85, "relaxation_energy_eV": 0.85, "mean_phonon_energy_meV": 61, "huang_rhys_factor": 14.0, "classical_barrier_to_nonradiative_capture_eV": 1.17, "emission_peak_if_radiative_eV": 2.0, "emission_width_at_300_K_eV": 0.59}}, "bader_charges": {"method": "Bader's partition of r²SCAN's density in our DFT code, on VASP's structures and spins, in units of e. They are usually much smaller than formal charges.", "by_the_cell's_charge": {"+3": {"guest": 1.41, "nearest_neighbours": [{"element": "O", "count": 4, "mean_charge": -1.38, "in_the_perfect_crystal": -1.58}]}, "+2": {"guest": 1.13, "nearest_neighbours": [{"element": "O", "count": 4, "mean_charge": -1.46, "in_the_perfect_crystal": -1.58}]}, "+1": {"guest": 0.84, "nearest_neighbours": [{"element": "O", "count": 4, "mean_charge": -1.51, "in_the_perfect_crystal": -1.58}]}, "0": {"guest": 0.54, "nearest_neighbours": [{"element": "La", "count": 2, "mean_charge": 1.8, "in_the_perfect_crystal": 2.15}, {"element": "O", "count": 4, "mean_charge": -1.54, "in_the_perfect_crystal": -1.58}]}}}, "second_code": {"method": "Our DFT code repeated the stable states in r²SCAN as single points on VASP's structures and spins, with its own PAW files and its own energies of the elements. It then searched each for a lower electronic state, with the spin free and the atoms held. The structures, the band edges, any change in a larger supercell and any hydrogen-like estimate are taken from the first calculation, so those aren't checked.", "levels_above_valence_band": {"(+3/+2)": {"VASP_eV": 1.75, "dft_eV": 1.8, "difference_as_percent_of_the_gap": 1.1}, "(+2/+1)": {"VASP_eV": 2.85, "dft_eV": 2.88, "difference_as_percent_of_the_gap": 0.7}, "(+1/0)": {"VASP_eV": 3.52, "dft_eV": 3.58, "difference_as_percent_of_the_gap": 1.1}}, "formation_energy_from_the_elements_in_mid_gap": {"VASP_eV": 5.08, "dft_eV": 4.91, "difference_as_percent": -3.3}, "search_by_charge": {"+3": "It found no state more than 0.05 eV lower.", "+2": "It found no state more than 0.05 eV lower.", "+1": "It found no state more than 0.05 eV lower.", "0": "It found no state more than 0.05 eV lower."}}, "g0w0": {"method": "Our DFT code ran G₀W₀ from r²SCAN, without spin–orbit coupling, on the host's own cell, with a k-mesh of 3×3×3, and on the defect's closed shells, with the supercell's 80 sites and one k-point. A closed shell's quasiparticle gives the level with the atoms held, and our own code corrects that for the cell's size, taking its charge as a point. VASP's energy of the relaxation that follows is added where an electron leaves, and subtracted where one arrives. A level that takes several electrons at once is the mean of its steps. These levels weren't converged in the cell's size or checked against measurements, and a d or f level can depend strongly on the functional from which G₀W₀ starts.", "host's_gap_eV": 5.89, "levels": {"(+1/0)": {"r²SCAN's_level_as_percent_of_HSE06's_gap": 66, "G₀W₀'s_level_above_its_valence_band_eV": 3.9, "as_percent_of_its_gap": 66, "steps": [{"from_charge": 0, "to_charge": 1, "G₀W₀'s_level_with_the_atoms_held_eV": 3.01, "r²SCAN's_relaxation_energy_eV": 0.91, "change_in_a_larger_supercell_eV": -0.02}]}}}}, "HSE06": {"method": {"name": "HSE06 supercell at one k-point, with the atoms relaxed from where r²SCAN left them after a search in PBEsol, and also from where the other hybrid did, and corrected for its size, with r²SCAN's changes of energy in a larger supercell of 200 atoms", "program": "Our DFT code, after the semilocal runs in VASP 6.6.1, with our own scripts for the search, the relaxations and the size correction", "known_error": "As it's run here, against 9 measured levels of interstitials (all in Si or Ge), this method was 0.13 eV off on average, or 12% of the gap (28% at worst), where guessing mid-gap is 26% off. Any that it didn't find in the gap (2) count as at its edge. That missed our pass mark, since it lacked over a fifth of the levels. It gave no value for 1 more. The tests of the method as it's run here weren't blind: the calculation, and our rules for which values count, were refined after results on those cases had been seen, though nothing was fitted to them."}, "values": {"host_band_gap_eV": 5.48, "stable_charges": [3, 2, 1, 0], "transition_levels": [{"charges": "+3/+2", "above_valence_band_eV": 1.65, "below_conduction_band_eV": 3.83}, {"charges": "+2/+1", "above_valence_band_eV": 2.99, "below_conduction_band_eV": 2.48}, {"charges": "+1/0", "above_valence_band_eV": 3.85, "below_conduction_band_eV": 1.63}], "capture_of_a_carrier": {"charge_before": 1, "captures": "hole", "zero_phonon_line_eV": 2.99, "relaxation_energy_eV": 0.96, "mean_phonon_energy_meV": 65, "huang_rhys_factor": 14.8, "classical_barrier_to_nonradiative_capture_eV": 1.08, "emission_peak_if_radiative_eV": 2.04, "emission_width_at_300_K_eV": 0.64}}}, "DD-RSH-CAM": {"method": {"name": "DD-RSH-CAM supercell at one k-point, with the atoms relaxed from where r²SCAN left them after a search in PBEsol, and also from where the other hybrid did, and corrected for its size, with r²SCAN's changes of energy in a larger supercell of 200 atoms", "program": "Our DFT code, after the semilocal runs in VASP 6.6.1, with our own scripts for the search, the relaxations and the size correction", "known_error": "As it's run here, against 9 measured levels of interstitials (all in Si or Ge), this method was 0.23 eV off on average, or 20% of the gap (54% at worst), and mostly too high, where guessing mid-gap is 26% off. Any that it didn't find in the gap (2) count as at its edge. That missed our pass mark, since it lacked over a fifth of the levels. It gave no value for 1 more. The tests of the method as it's run here weren't blind: the calculation, and our rules for which values count, were refined after results on those cases had been seen, though nothing was fitted to them."}, "values": {"host_band_gap_eV": 6.42, "stable_charges": [3, 2, 1, 0], "transition_levels": [{"charges": "+3/+2", "above_valence_band_eV": 1.98, "below_conduction_band_eV": 4.44}, {"charges": "+2/+1", "above_valence_band_eV": 4.4, "below_conduction_band_eV": 2.02}, {"charges": "+1/0", "above_valence_band_eV": 5.53, "below_conduction_band_eV": 0.89}], "capture_of_a_carrier": {"charge_before": 1, "captures": "hole", "zero_phonon_line_eV": 4.4, "relaxation_energy_eV": 0.98, "mean_phonon_energy_meV": 71, "huang_rhys_factor": 13.9, "classical_barrier_to_nonradiative_capture_eV": 2.97, "emission_peak_if_radiative_eV": 3.42, "emission_width_at_300_K_eV": 0.66}}}}, "agreement": "The functionals r²SCAN, HSE06 and DD-RSH-CAM agree that this defect can turn positive (a donor level), and that it is stable at a charge of +3, +2, +1 and 0. A level counts here however deep it is, and needn't dope the crystal. Of the levels that can be compared, (+1/0) differs most: r²SCAN, HSE06 and DD-RSH-CAM put it 66%, 70% and 86% of the way up their gaps, and differ by 20% of the gap. These results aren't independent: the hybrids start from r²SCAN's structures and spins, or from each other's, and try no other charge, and r²SCAN takes HSE06's band edges. At a charge of +2 their spins differ, with a net moment of 2 μB in r²SCAN, 2 μB in HSE06 and 4 μB in DD-RSH-CAM. At a charge of +1 their spins differ, with a net moment of 1 μB in r²SCAN, 1 μB in HSE06 and 3 μB in DD-RSH-CAM. At a charge of 0 their spins differ, with a net moment of 0 μB in r²SCAN, 0 μB in HSE06 and 2 μB in DD-RSH-CAM.", "formation_energy_from_the_elements_in_mid_gap": {"about": "The guest comes from its element at 0 K, and any atom that it replaces returns to its own, so no compound limits their chemical potentials. The Fermi level is in the middle of HSE06's gap, and each method has its own lowest charge there. The elements have r²SCAN's structures and magnetic orders in each method, but for weak moments and moves worth under 0.05 eV, and any change that r²SCAN found in a larger supercell is added in each. Unless it's noted otherwise, the r²SCAN and rev-vdW-DF2 values are VASP's, shifted by our DFT code's difference from it on single points in r²SCAN. The HSE06 value comes from the same code and supercells as its levels, with no dispersion forces. The rev-vdW-DF2 value comes from single points in VASP on r²SCAN's structures and spins, at each charge within 0.5 eV of the lowest in r²SCAN. HSE06's and rev-vdW-DF2's formation energies haven't been checked against measurements. The charge in mid-gap is +2 in r²SCAN, +2 in HSE06, +1 in rev-vdW-DF2. HSE06's value rests on elemental Fe, and a hybrid is poorly suited to a magnetic metal.", "r²SCAN": {"program": "VASP, shifted towards our DFT code", "charge": 2, "energy_eV": 4.91}, "HSE06": {"program": "our DFT code", "charge": 2, "energy_eV": 4.74, "by_charge_with_fermi_level_at_valence_band_top_eV": {"+3": -2.39, "+2": -0.74, "+1": 2.25, "0": 6.1}}, "rev-vdW-DF2": {"program": "VASP, shifted towards our DFT code", "charge": 1, "energy_eV": 4.98}, "agreement": {"on_the_sign": "they agree", "spread_eV": 0.24, "spread_as_percent_of_the_mean_size": 5}}, "explaining_quantities": {"about": "These are for the first supercell, and the charges that came out stable, except those whose energy is only an estimate. Each functional relaxes from the last one's structure, and stops once it's predicted to gain under 8 meV more (16 in r²SCAN, after its first step), so distances may be a few hundredths of an Å off its own minimum, or still the last one's. One k-point can split bonds that should be equal, by as much as 6% for a soft centre in a narrow gap, and so a splitting of that size doesn't show a real distortion. A guest's move off its site may be false too. Orbitals are Kohn–Sham ones at the supercell's one k-point, which misses the band edges, and count from that functional's own valence-band top with no correction for the cell's charge, so they aren't transition levels. The nearest atoms needn't all be bonded.", "host_band_edges_on_r²SCAN's_structure_with_the_mean_potentials_aligned": {"r²SCAN": {"valence_band_top_eV": 0.0, "conduction_band_bottom_eV": 4.39}, "HSE06": {"valence_band_top_eV": -0.78, "conduction_band_bottom_eV": 4.54}}, "host_static_permittivity_in_r²SCAN_principal_values": [26.1, 26.1, 29.2], "r²SCAN": {"moments_and_shares": "within VASP's atomic spheres", "by_charge": {"+3": {"nearest_atoms_Å": {"O": [1.8, 1.8, 1.8, 1.8]}, "largest_move_of_a_host_atom_Å": 0.6, "the_cell's_moment_μB": 3, "moment_on_the_guest_μB": 2.46, "highest_filled_orbital": {"eV": -0.16, "percent_on_the_guest": 2}, "lowest_empty_orbital": {"eV": 1.43, "percent_on_the_guest": 84}}, "+2": {"nearest_atoms_Å": {"O": [1.84, 1.84, 1.89, 1.89]}, "largest_move_of_a_host_atom_Å": 0.54, "the_cell's_moment_μB": 2, "moment_on_the_guest_μB": 1.82, "highest_filled_orbital": {"eV": 1.11, "percent_on_the_guest": 74}, "lowest_empty_orbital": {"eV": 2.57, "percent_on_the_guest": 80}}, "+1": {"nearest_atoms_Å": {"O": [1.91, 1.91, 1.92, 1.92], "La": [2.34, 2.34]}, "largest_move_of_a_host_atom_Å": 0.45, "the_cell's_moment_μB": 1, "moment_on_the_guest_μB": 1.0, "highest_filled_orbital": {"eV": 1.97, "percent_on_the_guest": 70}, "lowest_empty_orbital": {"eV": 3.16, "percent_on_the_guest": 88}}, "0": {"nearest_atoms_Å": {"O": [1.97, 1.97, 1.99, 1.99], "La": [2.27, 2.27]}, "largest_move_of_a_host_atom_Å": 0.37, "the_cell's_moment_μB": 0, "highest_filled_orbital": {"eV": 2.62, "percent_on_the_guest": 89}, "lowest_empty_orbital": {"eV": 4.66, "percent_on_the_guest": 2}}}}, "HSE06": {"moments_and_shares": "Hirshfeld's and Voronoi's, in our DFT code", "by_charge": {"+3": {"nearest_atoms_Å": {"O": [1.79, 1.79, 1.79, 1.79]}, "largest_move_of_a_host_atom_Å": 0.63, "the_cell's_moment_μB": 3, "moment_on_the_guest_μB": 2.54, "highest_filled_orbital": {"eV": -0.15, "percent_on_the_guest": 0}, "lowest_empty_orbital": {"eV": 3.28, "percent_on_the_guest": 70}}, "+2": {"nearest_atoms_Å": {"O": [1.85, 1.85, 1.86, 1.86]}, "largest_move_of_a_host_atom_Å": 0.57, "the_cell's_moment_μB": 2, "moment_on_the_guest_μB": 1.8, "highest_filled_orbital": {"eV": 0.8, "percent_on_the_guest": 60}, "lowest_empty_orbital": {"eV": 4.55, "percent_on_the_guest": 68}}, "+1": {"nearest_atoms_Å": {"O": [1.91, 1.91, 1.91, 1.91], "La": [2.36, 2.36]}, "largest_move_of_a_host_atom_Å": 0.46, "the_cell's_moment_μB": 1, "moment_on_the_guest_μB": 0.97, "highest_filled_orbital": {"eV": 2.01, "percent_on_the_guest": 67}, "lowest_empty_orbital": {"eV": 5.52, "percent_on_the_guest": 74}}, "0": {"nearest_atoms_Å": {"O": [1.98, 1.98, 1.99, 1.99], "La": [2.27, 2.27]}, "largest_move_of_a_host_atom_Å": 0.37, "the_cell's_moment_μB": 0, "highest_filled_orbital": {"eV": 2.72, "percent_on_the_guest": 64}, "lowest_empty_orbital": {"eV": 5.75, "percent_on_the_guest": 2}}}}, "DD-RSH-CAM": {"moments_and_shares": "Hirshfeld's and Voronoi's, in our DFT code", "by_charge": {"+3": {"nearest_atoms_Å": {"O": [1.78, 1.78, 1.79, 1.79]}, "largest_move_of_a_host_atom_Å": 0.65, "the_cell's_moment_μB": 3, "moment_on_the_guest_μB": 2.77, "highest_filled_orbital": {"eV": -0.16, "percent_on_the_guest": 0}, "lowest_empty_orbital": {"eV": 4.9, "percent_on_the_guest": 48}}, "+2": {"nearest_atoms_Å": {"O": [1.91, 1.91, 1.92, 1.92]}, "largest_move_of_a_host_atom_Å": 0.64, "the_cell's_moment_μB": 4, "moment_on_the_guest_μB": 3.55, "highest_filled_orbital": {"eV": 0.44, "percent_on_the_guest": 23}, "lowest_empty_orbital": {"eV": 6.37, "percent_on_the_guest": 6}}, "+1": {"nearest_atoms_Å": {"O": [1.97, 1.97, 2.0, 2.0], "La": [2.45, 2.45]}, "largest_move_of_a_host_atom_Å": 0.55, "the_cell's_moment_μB": 3, "moment_on_the_guest_μB": 2.89, "highest_filled_orbital": {"eV": 2.63, "percent_on_the_guest": 65}, "lowest_empty_orbital": {"eV": 6.55, "percent_on_the_guest": 4}}, "0": {"nearest_atoms_Å": {"O": [2.04, 2.04, 2.05, 2.05], "La": [2.33, 2.33]}, "largest_move_of_a_host_atom_Å": 0.43, "the_cell's_moment_μB": 2, "moment_on_the_guest_μB": 2.39, "highest_filled_orbital": {"eV": 4.49, "percent_on_the_guest": 43}, "lowest_empty_orbital": {"eV": 6.7, "percent_on_the_guest": 4}}}}}, "structure": {"host": {"relaxed_in": "r²SCAN", "relaxed_by": "our DFT code", "cell": {"a": 5.369, "c": 13.111}, "sites": [["La", "6a", 0, 0, 0.25], ["Al", "6b", 0, 0, 0], ["O", "18e", 0.47, 0, 0.25]], "starting_structure": "a measured one from the Crystallography Open Database"}, "defect_in_r²SCAN": {"supercell_vectors_Å": [[-5.369, 3.1, 8.74], [-5.369, -3.1, -8.74], [0.0, -6.199, 8.74]], "the_16_nearest_atoms_from_the_guest_by_charge_Å": {"+3": [["O", -1.35, 0.69, -0.98], ["O", 1.35, -0.69, 0.98], ["O", 0.09, -1.42, -1.11], ["O", -0.08, 1.42, 1.11], ["La", -1.76, -1.05, 1.43], ["La", 1.76, 1.05, -1.43], ["Al", 1.38, 0.79, 2.24], ["Al", -1.38, -0.79, -2.25], ["Al", -1.38, 2.39, -0.01], ["Al", 1.38, -2.39, 0.01], ["O", -0.11, -2.96, 1.08], ["O", 0.11, 2.97, -1.09], ["O", -2.6, -1.68, -1.05], ["O", 2.6, 1.68, 1.04], ["O", 0.06, -0.14, 3.28], ["O", -0.06, 0.14, -3.28]], "+2": [["O", -1.37, 0.71, -0.99], ["O", 1.37, -0.71, 0.99], ["O", -0.1, 1.49, 1.15], ["O", 0.1, -1.49, -1.15], ["La", -1.72, -1.01, 1.39], ["La", 1.72, 1.02, -1.4], ["Al", -1.36, -0.79, -2.22], ["Al", 1.36, 0.79, 2.22], ["Al", 1.37, -2.38, 0.0], ["Al", -1.37, 2.38, 0.0], ["O", 0.11, 2.97, -1.09], ["O", -0.11, -2.98, 1.09], ["O", -2.6, -1.69, -1.05], ["O", 2.6, 1.68, 1.05], ["O", 0.06, -0.15, 3.28], ["O", -0.06, 0.15, -3.28]], "+1": [["O", -1.43, 0.73, -1.03], ["O", 1.43, -0.73, 1.03], ["O", 0.1, -1.51, -1.19], ["O", -0.1, 1.51, 1.19], ["La", 1.66, 0.96, -1.34], ["La", -1.66, -0.96, 1.35], ["Al", -1.36, -0.79, -2.22], ["Al", 1.36, 0.78, 2.21], ["Al", -1.36, 2.36, 0.0], ["Al", 1.37, -2.36, 0.0], ["O", 0.1, 2.98, -1.08], ["O", -0.1, -2.98, 1.08], ["O", -2.6, -1.7, -1.06], ["O", 2.6, 1.7, 1.06], ["O", -0.07, 0.15, -3.3], ["O", 0.08, -0.15, 3.3]], "0": [["O", -0.08, 1.57, 1.2], ["O", 0.08, -1.57, -1.19], ["O", -1.48, 0.77, -1.08], ["O", 1.48, -0.77, 1.08], ["La", 1.61, 0.93, -1.31], ["La", -1.61, -0.93, 1.3], ["Al", -1.35, -0.78, -2.2], ["Al", 1.35, 0.78, 2.2], ["Al", -1.35, 2.34, -0.01], ["Al", 1.35, -2.34, 0.01], ["O", -0.08, -2.99, 1.1], ["O", 0.09, 2.99, -1.1], ["O", -0.07, 0.14, -3.3], ["O", 0.07, -0.14, 3.3], ["O", -2.62, -1.7, -1.08], ["O", 2.62, 1.7, 1.08]]}}}, "notes": {"on all the methods": ["Charges from +4 to −2 were calculated, in a supercell of 80 atoms whose images lie 10.7 Å apart. There, at one mean-value k-point, away from Γ, VASP relaxed 86 defect structures with PBEsol, and then, with r²SCAN, the best at each charge that the defect held. A relaxation stops, often at its first step in the second functional, once it is predicted to gain under 4 meV more in the first or 8 meV in the second (16 after its first step), and that gain is counted. One that runs out of steps may have up to 50 meV left. The size correction (after Kumagai and Oba) uses a static permittivity of 26 to 29 by axis. Of the structures in PBEsol, 48 began from random places, at charges of +3, +2, +1 and 0. Where PBEsol left other forms near the best there, the lowest few were relaxed in r²SCAN too. Last, three in PBEsol began from the best structure of a nearby charge. That stage found no clearly lower state that is counted.", "Only its likeliest places and some random ones were calculated, so a lower one may have been missed.", "A guest that takes a host atom's site, and leaves that atom between the others, can count as this defect too, but the search often misses such forms. The values aren't compared with those of the two as separate defects, which may cost less.", "Only the nearest neighbours are listed, so longer bonds may be left out.", "Every value leaves out spin–orbit coupling, which in r²SCAN hardly changes the host's gap.", "The host was relaxed with its symmetry kept. On a coarser k-mesh that both codes took, VASP's gap with the supercell's PAW files differs from our DFT code's in HSE06 by +0.005 eV (+0.1%), and in DD-RSH-CAM by +0.012 eV (+0.2%).", "DD-RSH-CAM's share of exact exchange comes from the electronic permittivity in r²SCAN, and wasn't made self-consistent. Fitted to the screening in the random-phase approximation on r²SCAN's bands, its inverse range is 1.53 Å⁻¹.", "The search can still miss a lower structure. In 91 settled defects of a random sample, twelve further random starting structures at each charge that they held lowered the least energy at some Fermi level by over 0.1 eV in 11, in r²SCAN's first supercell. The median of those falls was 0.4 eV (17% of the gap), and the largest 1.9 eV. Counting unstable charges too, 27 of 424 states fell by over 0.1 eV. This record's values include no such further random structures.", "To scale any error here, 0.1 eV is 1.9% of this crystal's gap in HSE06. The tests and other runs of ours that the methods' notes cite mostly used earlier builds of the programs."], "on r²SCAN": ["Aligned by the mean electrostatic potential, HSE06's valence-band top lies 0.78 eV below r²SCAN's, and its conduction-band bottom 0.14 eV above r²SCAN's, whose gap is 4.39 eV with the supercell's settings. Unless it is said below, a deep level stays put while those edges move, so its depth changes by that edge's shift.", "With r²SCAN, VASP also relaxed the states that are stable or nearly so in a larger supercell, of 200 atoms whose images lie 14.2 Å apart, and corrected them likewise. That changed their energies by −0.02 eV at +3, +0.02 eV at +2, +0.05 eV at +1 and +0.03 eV at 0. The results include those changes, while the structures and the relaxation that follows a capture are the first cell's. Any other charge takes the change of the nearest one that was repeated. Counting from the valence-band top, the first cell alone gave (+3/+2) at 1.71 eV; (+2/+1) at 2.81 eV; (+1/0) at 3.54 eV.", "No negative state was found to be stable in the gap (though the crossing (0/−2) lies only 0.42 eV inside the conduction band).", "At a charge of +2, with two unpaired electrons and 91% of the atoms' spin on one Fe, it has 4 O at 1.84 to 1.89 Å. At a charge of +1, with one unpaired electron and 88% of the atoms' spin on one Fe, it has 4 O at 1.92 Å. At a charge of +3, with three unpaired electrons and 83% of the atoms' spin on one Fe, it has 4 O at 1.80 Å. At a charge of 0, it has 4 O at 1.98 Å and 2 La at 2.27 Å.", "At a charge of +1 the defect can capture a hole from the valence-band top, which frees 2.85 eV. The atoms then move, by 2.0 amu^½ Å in mass-weighted distance, and give 0.85 eV to phonons, so the emission peaks at 2.00 eV. Of that relaxation, 0.35 eV is the correction for the cell's size, mostly for the ions' polarisation beyond it. The motion and its forces are only those within the cell. By the forces that set off that motion, the phonons' mean energy is 61 meV, and so the Huang–Rhys factor is 14. That makes the band 0.53 eV wide at half its height in the cold, and 0.59 eV at 300 K. The two states' parabolas cross 1.2 eV up, which is the classical barrier to capture without light. Any error in HSE06's gap passes into these energies. Stiff modes rule the phonons' mean energy, so the Huang–Rhys factor is a lower bound. This isn't the light of a transition within Fe's own d or f shells, which wasn't calculated. The hole is taken from its band's edge, though by this method it first traps itself in this crystal, by 0.36 eV, which would lower the zero-phonon line by as much. In our tests of an earlier version of this method in GaN, emission peaks were 0.15 to 0.9 eV too low, or 4 to 26% of its gap.", "Where Fe has a partly filled d or f shell, its levels are less sure, since r²SCAN misplaces such a shell. Much of the conduction-band bottom lies on La, whose 4f levels r²SCAN misplaces, so the defect's levels are less sure than usual.", "With the Fermi level at the valence-band top, the formation energy is 12.36 eV at a charge of −1. By these runs that charge is never stable, and in a larger cell the defect may not keep it.", "With the Fermi level less than 0.72 eV above the valence-band top its energy is below zero, so it would form until it had pushed the Fermi level back.", "HSE06 often makes so wide a gap too narrow, by a few tenths of an eV or, in the widest, by over 2 eV, so levels may lie further from one edge or both than is given, and one just inside the true gap may be missed. The edges' error also passes into the formation energies of charged states, and of those with a shallow or localised carrier.", "The chemical potentials rest on energies at 0 K in r²SCAN, by our DFT code, of the elements, the host and any competing phases, each relaxed within its symmetry and searched for lower magnetic states in small cells. Those phases were picked from lists of known and predicted crystals by earlier calculations and learned potentials' estimates, so one may have been missed. Unmeasured cells that seem to be only the host with a little of the guest weren't counted."], "on HSE06": ["Our DFT code then relaxed the perfect cell and nine of the defect's structures in HSE06, on the same lattice. The perfect cell's atoms moved by up to 0.03 Å, which gained 0.03 eV, and the defect's structures were given the same moves beforehand. The valence-band top and the gap of 5.48 eV are HSE06's by our DFT code for the crystal's own cell, whose atoms were relaxed likewise, but on a k-mesh and with its symmetry kept. That widened the gap by 0.16 eV.", "At each structure's end our DFT code searched for a lower electronic state, with the net spin free. The atoms were held in that search, so it can miss a state that is lower only once they have moved. For the states that count it found none more than 0.03 eV lower.", "At a charge of +2 the defect was also relaxed from the structure and spin that it has in DD-RSH-CAM, which gave no clearly lower state that it holds tightly. At a charge of +1 the defect was also relaxed from the structure and spin that it has in DD-RSH-CAM, which gave no clearly lower state that it holds tightly. At a charge of 0 the defect was also relaxed from the structure and spin that it has in DD-RSH-CAM, which gave no clearly lower state that it holds tightly.", "With r²SCAN, VASP also relaxed the states that are stable or nearly so in a larger supercell, of 200 atoms whose images lie 14.2 Å apart, and corrected them likewise. That changed their energies by −0.02 eV at +3, +0.02 eV at +2, +0.05 eV at +1 and +0.03 eV at 0. HSE06 wasn't run in that cell, and its energies at those charges are given the same changes. Any other charge takes the change of the nearest one that was repeated.", "As the Fermi level rises through the gap, the defect's charge goes from +3 to +2, then +1, then 0. (+3/+2) lies 1.65 eV above the valence-band top and 3.83 eV below the conduction-band bottom. (+2/+1) lies 2.99 eV above the valence-band top and 2.48 eV below the conduction-band bottom. (+1/0) lies 3.85 eV above the valence-band top and 1.63 eV below the conduction-band bottom. No negative state was found to be stable in the gap.", "Counting from the valence-band top, the study from r²SCAN's energies, in HSE06's gap of 5.32 eV on r²SCAN's structure, has (+3/+2) at 1.75 eV; (+2/+1) at 2.85 eV; (+1/0) at 3.52 eV.", "At a charge of +2, with two unpaired electrons and 90% of the atoms' spin on one Fe, it has 4 O at 1.86 Å. At a charge of +3, with three unpaired electrons and 84% of the atoms' spin on one Fe, it has 4 O at 1.79 Å. At a charge of +1, with one unpaired electron and 88% of the atoms' spin on one Fe, it has 4 O at 1.91 Å. At a charge of 0, it has 4 O at 1.98 Å and 2 La at 2.27 Å.", "The defect's own relaxation in HSE06 gained 0.06 eV at +3, 0.03 eV at +2, 0.02 eV at +1, 0.04 eV at 0, 0.05 eV at −1 and 0.07 eV at −2.", "At a charge of +1 the defect can capture a hole from the valence-band top, which frees 2.99 eV. The atoms then move, by 2.1 amu^½ Å in mass-weighted distance, and give 0.96 eV to phonons, so the emission peaks at 2.04 eV. Of that relaxation, 0.39 eV is the correction for the cell's size, mostly for the ions' polarisation beyond it. The motion and its forces are only those within the cell. By the forces that set off that motion, the phonons' mean energy is 65 meV, and so the Huang–Rhys factor is 15. That makes the band 0.59 eV wide at half its height in the cold, and 0.64 eV at 300 K. The two states' parabolas cross 1.1 eV up, which is the classical barrier to capture without light. Any error in HSE06's gap passes into these energies. Stiff modes rule the phonons' mean energy, so the Huang–Rhys factor is a lower bound. This isn't the light of a transition within Fe's own d or f shells, which wasn't calculated. This hybrid's light, as it's calculated here, wasn't checked against measurement.", "Where Fe has a partly filled d or f shell, its levels are less sure, since its starting structures and spins come from semilocal functionals, and a hybrid too can misplace such a shell. Much of the conduction-band bottom lies on La, whose 4f levels r²SCAN misplaces, so the defect's levels are less sure than usual.", "HSE06 often makes so wide a gap too narrow, by a few tenths of an eV or, in the widest, by over 2 eV, so levels may lie further from one edge or both than is given, and one just inside the true gap may be missed."], "on DD-RSH-CAM": ["Our DFT code then relaxed the perfect cell and nine of the defect's structures in DD-RSH-CAM, on the same lattice. The perfect cell's atoms moved by up to 0.02 Å, which gained 0.02 eV, and the defect's structures were given the same moves beforehand. The valence-band top and the gap of 6.42 eV are DD-RSH-CAM's by our DFT code for the crystal's own cell, whose atoms were relaxed likewise, but on a k-mesh and with its symmetry kept. That widened the gap by 0.10 eV. DD-RSH-CAM's share of exact exchange falls from 100% at short range to 23% at long range, which is the inverse of the crystal's electronic permittivity, and is half way between at 0.3 Å.", "At each structure's end our DFT code searched for a lower electronic state, with the net spin free. The atoms were held in that search, so it can miss a state that is lower only once they have moved. At a charge of +2 the state that counts is that search's, with four unpaired electrons, and lies 0.57 eV below the state with two unpaired electrons from which the search began, which is part of its gain on relaxing. At a charge of +1 the state that counts is that search's, with three unpaired electrons, and lies 0.43 eV below the state with one unpaired electron from which the search began, which is part of its gain on relaxing. At a charge of 0 the state that counts is that search's, with two unpaired electrons, and lies 0.18 eV below the state with no net spin from which the search began, which is part of its gain on relaxing. At a charge of −2 it found a state 0.23 eV lower, with a net moment of 0.0 μB, which isn't counted, since a carrier is in a band or a wide orbital there, which gains too much by exchange with itself in so small a cell.", "At a charge of +2 the defect was also relaxed from the structure and spin that it has in HSE06, which gave no clearly lower state that it holds tightly. At a charge of +1 the defect was also relaxed from the structure and spin that it has in HSE06, which gave no clearly lower state that it holds tightly. At a charge of 0 the defect was also relaxed from the structure and spin that it has in HSE06, which gave no clearly lower state that it holds tightly.", "With r²SCAN, VASP also relaxed the states that are stable or nearly so in a larger supercell, of 200 atoms whose images lie 14.2 Å apart, and corrected them likewise. That changed their energies by −0.02 eV at +3, +0.02 eV at +2, +0.05 eV at +1 and +0.03 eV at 0. DD-RSH-CAM wasn't run in that cell, and its energies at those charges are given the same changes. Any other charge takes the change of the nearest one that was repeated.", "As the Fermi level rises through the gap, the defect's charge goes from +3 to +2, then +1, then 0. (+3/+2) lies 1.98 eV above the valence-band top and 4.44 eV below the conduction-band bottom. (+2/+1) lies 4.40 eV above the valence-band top and 2.02 eV below the conduction-band bottom. (+1/0) lies 5.53 eV above the valence-band top and 0.89 eV below the conduction-band bottom. No negative state was found to be stable in the gap.", "Counting from the valence-band top, the study from r²SCAN's energies, in HSE06's gap of 5.3 eV, has (+3/+2) at 1.75 eV; (+2/+1) at 2.85 eV; (+1/0) at 3.52 eV. That puts (+3/+2) 3.57 eV, (+2/+1) 2.47 eV and (+1/0) 1.79 eV below HSE06's conduction-band bottom.", "At a charge of +2, with four unpaired electrons and 87% of the atoms' spin on one Fe, it has 4 O at 1.92 Å. At a charge of +3, with three unpaired electrons and 91% of the atoms' spin on one Fe, it has 4 O at 1.79 Å. At a charge of +1, with three unpaired electrons and 87% of the atoms' spin on one Fe, it has 4 O at 1.97 to 2.00 Å. At a charge of 0, with two unpaired electrons and 79% of the atoms' spin on one Fe, it has 4 O at 2.05 Å and 2 La at 2.33 Å.", "The defect's own relaxation in DD-RSH-CAM gained 0.10 eV at +3, 0.72 eV at +2, 0.54 eV at +1, 0.22 eV at 0, 0.08 eV at −1 and 0.06 eV at −2.", "At a charge of +1 the defect can capture a hole from the valence-band top, which frees 4.40 eV. The atoms then move, by 1.7 amu^½ Å in mass-weighted distance, and give 0.98 eV to phonons, so the emission peaks at 3.42 eV. Of that relaxation, 0.36 eV is the correction for the cell's size, mostly for the ions' polarisation beyond it. The motion and its forces are only those within the cell. By the forces that set off that motion, the phonons' mean energy is 71 meV, and so the Huang–Rhys factor is 14. That makes the band 0.62 eV wide at half its height in the cold, and 0.66 eV at 300 K. The two states' parabolas cross 3.0 eV up, which is the classical barrier to capture without light. Any error in DD-RSH-CAM's gap passes into these energies. Stiff modes rule the phonons' mean energy, so the Huang–Rhys factor is a lower bound. This isn't the light of a transition within Fe's own d or f shells, which wasn't calculated. This hybrid's light, as it's calculated here, wasn't checked against measurement.", "Where Fe has a partly filled d or f shell, its levels are less sure, since its starting structures and spins come from semilocal functionals, and a hybrid too can misplace such a shell. Much of the conduction-band bottom lies on La, whose 4f levels r²SCAN misplaces, so the defect's levels are less sure than usual.", "In our tests on oxides of Zn, Cd or main-group metals, DD-RSH-CAM's gap was usually wider than the measured one, in nine of them by 0.7 eV on average. So this gap may be too wide, and levels may lie nearer one edge or both than is given."]}, "run_times": ["HSE06 single point, with a search for lower states, in our DFT code, 2 runs (80 to 81 atoms): 240 to 2,162 s each on 8 vCPUs (AMD EPYC).", "HSE06 relaxation, with a search for lower states, in our DFT code, 10 runs (80 to 81 atoms): 300 to 7,298 s each on 8 vCPUs (AMD EPYC, Intel Xeon).", "HSE06 band edges of the host in our DFT code (10 atoms): 9 s on 16 vCPUs (AMD EPYC).", "HSE06 relaxation of the host's own cell in our DFT code (10 atoms): 35 s on 8 vCPUs (Intel Xeon).", "HSE06 band edges of the host in our DFT code (10 atoms): 36 s on 8 vCPUs (Intel Xeon).", "DD-RSH-CAM single point, with a search for lower states, in our DFT code, 2 runs (80 to 81 atoms): 349 to 915 s each on 8 vCPUs (AMD EPYC).", "DD-RSH-CAM relaxation, with a search for lower states, in our DFT code, 10 runs (80 to 81 atoms): 354 to 23,015 s each on 8 vCPUs (AMD EPYC, Intel Xeon).", "DD-RSH-CAM band edges of the host in our DFT code (10 atoms): 19 s on 16 vCPUs (AMD EPYC).", "DD-RSH-CAM relaxation of the host's own cell in our DFT code (10 atoms): 54 s on 8 vCPUs (Intel Xeon).", "DD-RSH-CAM band edges of the host in our DFT code (10 atoms): 38 s on 8 vCPUs (AMD EPYC).", "HSE06 single point of a reference in our DFT code (1 atoms): 72 s on 8 vCPUs (AMD EPYC).", "r²SCAN single point, with a search for lower states, in our DFT code, 5 runs (80 to 81 atoms): 42 to 238 s each on 8 vCPUs (AMD EPYC, Intel Xeon).", "r²SCAN single point of a reference in our DFT code (1 atoms): 8 s on 8 vCPUs (AMD EPYC).", "G₀W₀ of the host in our DFT code (10 atoms): 23 s on 16 vCPUs (Intel Xeon).", "G₀W₀ of a doped supercell in our DFT code (81 atoms): 134 s on 16 vCPUs (Intel Xeon)."]}